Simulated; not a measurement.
{"material": "HfGa₃ on GaN(10-10)", "family": "contacts to nitride semiconductors", "design": {"semiconductor": "GaN", "face": "(10-10)", "contact": "HfGa3"}, "name": "HfGa₃ on GaN(10-10)", "semiconductor": "GaN", "semiconductor_face": "(10-10)", "contact": "HfGa3", "contact_structure": "relaxed from COD 1522705", "contact_space_group": "I4/mmm", "spin": "none, so any magnetic order is left out", "terminating_element": null, "segregated_element": null, "method": "Periodic cells of alternating semiconductor and contact, each with two interfaces and its own orientation of the contact, which takes the strain. The learned potential PET-MAD chose each cell's endings and arrangement. Our DFT code then relaxed all but the semiconductor's middle in r²SCAN (PAW, 480 eV). A barrier joins r²SCAN's Fermi level to the bulk's HSE06 band edges through the electrostatic potential in that middle, with spin–orbit coupling in the valence edge. It and the interface energy are means of the cell's two interfaces. The interface energy is against the bulk semiconductor and the strained contact, whose strain energy is the learned potential's, at the chemical potentials given, which are in the middle of any range that is left free, and against the pure element for any added atoms. That with no reservoir has each cell at the potentials that favour it least, of those that the two crystals allow. A relaxation has settled once its forces are under 0.12 eV/Å and the next step promises under 0.03 eV, or once they are under 0.35 eV/Å and two steps have gained under 0.03 eV.", "check_against_measurements": {"summary": "This method failed its comparison with measurements on such contacts. Against published electron barriers of 13 contacts on GaN and AlN, it was 1.16 eV off (root mean square), though studies of n-type and p-type layers differ by more than that among themselves. Within one study, the difference between two contacts was 1.00 eV off, which is worse than the 0.42 eV of predicting none. AlGaN₂, BN, most compounds and interface energies are unchecked. That comparison came before the search was made to favour stoichiometric faces, and a rerun of most of its cases was still worse than predicting none. The calculated gaps of GaN and AlN are 3.15 and 5.61 eV, against a measured 3.43 (Liu et al., MRS Proceedings) and 6.02 (Physical Review B 82, 075208, 2010). So these values are this method's, and aren't known to be a real contact's.", "properties": {}}, "notes": ["every interface is clean and at 0 K; the search lets the outer 3 to 4 Å of each crystal mix, which for a reactive metal can take up most or all of the contact, as that may be only 11 Å thick", "the search is short and can miss the lowest arrangement, and the barriers have no image lowering or band bending", "the k-mesh is shifted to leave out the zone's centre, so states at a band's very edge aren't sampled; a negative barrier means that the Fermi level lies in the band, and its size is rough", "VASP supplied the band edges' small steps from the k-mesh to the true extrema, and the spin–orbit shift", "in choosing the cells, any more or less N than a stoichiometric face has was priced at whichever end of the semiconductor's range of chemical potentials favours it least"], "caution": "Some of these results are doubtful; see the notes after them.", "electron_barrier_eV": 0.56, "hole_barrier_eV": 2.59, "hse06_band_gap_eV": 3.15, "interface_energy_J_per_m2": 1.04, "interface_energy_with_no_reservoir_J_per_m2": 1.48, "values_are": "means over the cells", "cells_without_a_result": 0, "barrier_standard_error_eV": 0.19, "barrier_standard_error_is": "from the 0.27 eV by which such a contact's cells usually scatter", "chemical_potentials_against_the_elements_eV": {"Ga": -0.28, "N": -1.03, "Hf": -0.82}, "cells": [{"contact_face": "(110)", "contact_strains_percent": [3.3, -2.3], "area_angstrom2": 49.7, "formula": "Ga76Hf11N52", "electron_barrier_eV": 0.63, "hole_barrier_eV": 2.52, "interface_energy_J_per_m2": 1.13, "rough_electron_barriers_at_the_semiconductors_upper_and_lower_faces_from_the_field_in_its_middle_eV": [0.42, 0.84], "k_mesh": [6, 4, 1], "largest_force_eV_per_angstrom": 0.07, "relaxation_settled": true, "thickest_mixed_layer_angstrom": 1.8, "contact_atoms": 37, "contact_atoms_over_3.6_angstrom_from_the_semiconductors": 21, "structure_from_the_learned_potential": {"lattice_angstrom": [[0.0, 5.194, 0.0], [-9.565, 0.0, 0.0], [3.0, -2.435, 37.228]], "species": ["Ga", "Ga", "Ga", "Ga", "Ga", "Ga", "Ga", "Ga", "Hf", "Hf", "Ga", "N", "Ga", "N", "Hf", "N", "N", "N", "Ga", "Ga", "Ga", "N", "Ga", "N", "N", "N", "Ga", "Ga", "N", "Ga", "Ga", "N", "Ga", "N", "N", "N", "N", "Ga", "Ga", "Ga", "Ga", "N", "Ga", "N", "Ga", "N", "Ga", "N", "Ga", "N", "Ga", "N", "Ga", "N", "Ga", "N", "Ga", "N", "Ga", "N", "Ga", "N", "Ga", "N", "Ga", "N", "Ga", "N", "Ga", "N", "Ga", "N", "Ga", "N", "Ga", "N", "Ga", "N", "Ga", "N", "Ga", "N", "Ga", "N", "Ga", "N", "Ga", "N", "Ga", "Ga", "Ga", "N", "N", "N", "N", "Ga", "N", "Ga", "Ga", "N", "Ga", "N", "Ga", "N", "N", "Ga", "N", "N", "Ga", "Ga", "N", "Hf", "Hf", "Ga", "N", "Ga", "Ga", "Ga", "Ga", "Hf", "Ga", "Hf", "Ga", "Ga", "Ga", "Ga", "Ga", "Hf", "Hf", "Ga", "Ga", "Ga", "Ga", "Ga", "Ga", "Hf", "Hf", "Ga", "Ga"], "cartesian_positions_angstrom": [[-3.881, 3.035, -16.151], [-6.27, 1.51, -15.929], [-1.47, 4.246, -16.01], [-8.538, 0.004, -15.667], [-2.812, 1.129, -14.769], [-0.362, 2.274, -14.842], [-5.964, 3.025, -13.98], [-3.335, 4.028, -13.71], [-6.559, 0.379, -13.232], [-0.444, 0.188, -13.052], [-8.089, 2.767, -12.125], [-8.226, 0.649, -12.024], [-1.2, 2.965, -11.955], [-5.088, 0.42, -11.883], [-3.876, 1.966, -11.904], [-1.86, 1.08, -11.808], [-7.936, 3.229, -10.183], [-4.685, 3.083, -10.21], [-8.014, 5.192, -10.149], [-4.848, 5.008, -10.07], [-1.634, 0.101, -10.051], [-1.593, 3.346, -10.042], [-6.345, 2.52, -9.273], [-6.414, 0.566, -9.211], [-3.264, 0.635, -9.189], [-9.568, 0.677, -9.192], [-9.527, 2.632, -9.188], [-3.152, 2.606, -9.093], [-6.363, 3.201, -7.422], [-6.397, 5.162, -7.352], [-9.565, 5.202, -7.343], [-9.549, 3.248, -7.356], [-3.207, 5.197, -7.315], [-3.186, 3.242, -7.308], [-1.599, 0.647, -6.443], [-4.808, 0.629, -6.437], [-7.971, 0.634, -6.439], [-7.952, 2.589, -6.447], [-4.801, 2.582, -6.427], [-1.572, 2.602, -6.416], [-4.787, -0.003, -4.586], [-4.787, 3.236, -4.605], [-1.593, 0.004, -4.587], [-1.592, 3.244, -4.596], [-7.97, -0.002, -4.59], [-7.966, 3.235, -4.614], [-6.377, 2.599, -3.682], [-6.377, 0.642, -3.682], [-3.188, 2.599, -3.682], [-3.188, 0.642, -3.682], [0.0, 2.599, -3.682], [0.0, 0.642, -3.682], [-3.188, 0.002, -1.841], [-3.188, 3.239, -1.841], [0.0, 0.002, -1.841], [0.0, 3.239, -1.841], [-6.377, 0.002, -1.841], [-6.377, 3.239, -1.841], [-4.783, 2.599, -0.92], [-4.783, 0.642, -0.92], [-1.594, 2.599, -0.92], [-1.594, 0.642, -0.92], [-7.971, 2.599, -0.92], [-7.971, 0.642, -0.92], [-1.594, 0.002, 0.92], [-1.594, 3.239, 0.92], [-7.971, 0.002, 0.92], [-7.971, 3.239, 0.92], [-4.783, 0.002, 0.92], [-4.783, 3.239, 0.92], [-3.188, 2.599, 1.841], [-3.188, 0.642, 1.841], [0.0, 2.599, 1.841], [0.0, 0.642, 1.841], [-6.377, 2.599, 1.841], [-6.377, 0.642, 1.841], [0.0, 0.002, 3.682], [0.0, 3.239, 3.682], [-6.377, 0.002, 3.682], [-6.377, 3.239, 3.682], [-3.188, 0.002, 3.682], [-3.188, 3.239, 3.682], [-1.592, 2.599, 4.605], [-1.59, 0.637, 4.635], [-7.976, 2.601, 4.578], [-7.98, 0.649, 4.595], [-4.779, 2.596, 4.576], [-4.778, 0.645, 4.587], [-4.749, 5.184, 6.391], [-8.008, 5.198, 6.404], [-1.582, 5.193, 6.473], [-7.989, 3.247, 6.436], [-4.777, 3.233, 6.433], [-1.588, 3.232, 6.482], [-6.378, 0.657, 7.239], [-6.386, 2.601, 7.291], [-3.195, 0.62, 7.38], [-3.198, 2.575, 7.354], [-9.551, 2.607, 7.386], [-9.544, 0.645, 7.439], [-6.364, 5.205, 8.983], [-6.394, 3.251, 9.157], [-3.218, 5.155, 9.215], [-3.233, 3.2, 9.229], [-9.544, 3.268, 9.279], [-9.527, 5.243, 9.301], [-4.852, 0.559, 10.068], [-1.623, 0.633, 10.111], [-1.621, 2.597, 10.114], [-4.802, 2.539, 10.146], [-7.789, 0.663, 10.21], [-7.91, 2.744, 10.475], [-6.13, 0.211, 11.752], [-1.812, 0.364, 12.063], [-7.333, 3.738, 12.282], [-1.804, 2.974, 12.503], [-5.488, 2.78, 12.644], [-3.806, 4.44, 13.456], [-9.224, 1.172, 13.266], [-7.916, 4.131, 14.246], [-5.924, 0.905, 14.449], [-3.256, 1.737, 14.611], [-0.815, 3.045, 14.714], [-8.116, 1.643, 15.833], [-3.296, 4.326, 15.953], [-0.903, 0.361, 15.749], [-5.64, 3.05, 15.972], [-0.896, 3.02, 17.365], [-5.672, 0.409, 17.269], [-3.255, 1.67, 17.347], [-8.014, 4.237, 17.123], [-0.861, 0.421, 18.458], [-5.688, 2.949, 18.698], [-3.287, 4.293, 18.619], [-8.065, 1.697, 18.563], [-3.287, 1.706, 20.082], [-8.085, 4.322, 19.849], [-5.538, 0.172, 20.131], [-1.002, 3.18, 20.171]]}, "structure_relaxed_in_r2scan": {"lattice_angstrom": [[0.0, 5.194, 0.0], [-9.565, 0.0, 0.0], [2.817, -2.36, 37.212]], "species": ["Ga", "Ga", "Ga", "Ga", "Ga", "Ga", "Ga", "Ga", "Hf", "Hf", "Ga", "N", "Ga", "N", "Hf", "N", "N", "N", "Ga", "Ga", "Ga", "N", "Ga", "N", "N", "N", "Ga", "Ga", "N", "Ga", "Ga", "N", "Ga", "N", "N", "N", "N", "Ga", "Ga", "Ga", "Ga", "N", "Ga", "N", "Ga", "N", "Ga", "N", "Ga", "N", "Ga", "N", "Ga", "N", "Ga", "N", "Ga", "N", "Ga", "N", "Ga", "N", "Ga", "N", "Ga", "N", "Ga", "N", "Ga", "N", "Ga", "N", "Ga", "N", "Ga", "N", "Ga", "N", "Ga", "N", "Ga", "N", "Ga", "N", "Ga", "N", "Ga", "N", "Ga", "Ga", "Ga", "N", "N", "N", "N", "Ga", "N", "Ga", "Ga", "N", "Ga", "N", "Ga", "N", "N", "Ga", "N", "N", "Ga", "Ga", "N", "Hf", "Hf", "Ga", "N", "Ga", "Ga", "Ga", "Ga", "Hf", "Ga", "Hf", "Ga", "Ga", "Ga", "Ga", "Ga", "Hf", "Hf", "Ga", "Ga", "Ga", "Ga", "Ga", "Ga", "Hf", "Hf", "Ga", "Ga"], "cartesian_positions_angstrom": [[-3.738, 3.048, -16.138], [-6.148, 1.569, -15.927], [-1.358, 4.275, -16.016], [-8.457, 0.109, -15.615], [-2.658, 1.164, -14.733], [-0.216, 2.356, -14.746], [-5.865, 3.064, -13.939], [-3.184, 3.991, -13.779], [-6.605, 0.409, -13.231], [-0.464, 0.155, -13.056], [-8.114, 2.799, -12.149], [-8.258, 0.676, -12.001], [-1.231, 2.964, -11.917], [-5.146, 0.458, -11.876], [-3.924, 1.977, -11.969], [-1.877, 1.085, -11.789], [-7.936, 3.253, -10.172], [-4.679, 3.102, -10.22], [-8.019, 5.214, -10.155], [-4.849, 5.034, -10.091], [-1.633, 0.122, -10.061], [-1.576, 3.367, -9.992], [-6.34, 2.542, -9.296], [-6.415, 0.592, -9.205], [-3.27, 0.646, -9.171], [-9.569, 0.702, -9.173], [-9.517, 2.654, -9.185], [-3.149, 2.617, -9.116], [-6.36, 3.216, -7.414], [-6.398, 5.176, -7.368], [-9.564, 5.215, -7.352], [-9.544, 3.262, -7.333], [-3.209, 5.201, -7.331], [-3.191, 3.248, -7.304], [-1.602, 0.652, -6.435], [-4.808, 0.635, -6.431], [-7.97, 0.643, -6.429], [-7.947, 2.598, -6.452], [-4.801, 2.589, -6.436], [-1.575, 2.608, -6.427], [-4.788, -0.002, -4.597], [-4.786, 3.236, -4.596], [-1.594, 0.004, -4.598], [-1.592, 3.243, -4.59], [-7.97, -0.001, -4.599], [-7.964, 3.237, -4.603], [-6.377, 2.599, -3.682], [-6.377, 0.642, -3.682], [-3.188, 2.599, -3.682], [-3.188, 0.642, -3.682], [0.0, 2.599, -3.682], [0.0, 0.642, -3.682], [-3.188, 0.002, -1.841], [-3.188, 3.239, -1.841], [0.0, 0.002, -1.841], [0.0, 3.239, -1.841], [-6.377, 0.002, -1.841], [-6.377, 3.239, -1.841], [-4.783, 2.599, -0.92], [-4.783, 0.642, -0.92], [-1.594, 2.599, -0.92], [-1.594, 0.642, -0.92], [-7.971, 2.599, -0.92], [-7.971, 0.642, -0.92], [-1.594, 0.002, 0.92], [-1.594, 3.239, 0.92], [-7.971, 0.002, 0.92], [-7.971, 3.239, 0.92], [-4.783, 0.002, 0.92], [-4.783, 3.239, 0.92], [-3.188, 2.599, 1.841], [-3.188, 0.642, 1.841], [0.0, 2.599, 1.841], [0.0, 0.642, 1.841], [-6.377, 2.599, 1.841], [-6.377, 0.642, 1.841], [0.0, 0.002, 3.682], [0.0, 3.239, 3.682], [-6.377, 0.002, 3.682], [-6.377, 3.239, 3.682], [-3.188, 0.002, 3.682], [-3.188, 3.239, 3.682], [-1.592, 2.598, 4.617], [-1.59, 0.636, 4.624], [-7.976, 2.598, 4.589], [-7.979, 0.646, 4.584], [-4.78, 2.596, 4.59], [-4.776, 0.644, 4.578], [-4.746, 5.188, 6.4], [-8.006, 5.198, 6.408], [-1.584, 5.195, 6.479], [-7.989, 3.247, 6.427], [-4.777, 3.236, 6.431], [-1.587, 3.233, 6.473], [-6.376, 0.659, 7.222], [-6.389, 2.6, 7.313], [-3.191, 0.627, 7.37], [-3.197, 2.579, 7.376], [-9.55, 2.604, 7.399], [-9.546, 0.645, 7.414], [-6.366, 5.191, 8.981], [-6.418, 3.243, 9.155], [-3.21, 5.167, 9.234], [-3.235, 3.212, 9.224], [-9.537, 3.258, 9.258], [-9.52, 5.237, 9.295], [-4.851, 0.574, 10.031], [-1.609, 0.648, 10.096], [-1.619, 2.609, 10.132], [-4.819, 2.547, 10.16], [-7.798, 0.666, 10.135], [-7.927, 2.72, 10.508], [-6.129, 0.247, 11.749], [-1.71, 0.413, 12.097], [-7.304, 3.799, 12.266], [-1.742, 3.031, 12.508], [-5.469, 2.833, 12.601], [-3.758, 4.498, 13.404], [-9.052, 1.328, 13.216], [-7.933, 4.241, 14.209], [-5.903, 0.927, 14.425], [-3.285, 1.838, 14.604], [-0.804, 3.089, 14.734], [-8.112, 1.816, 15.814], [-3.331, 4.436, 15.917], [-0.926, 0.467, 15.695], [-5.716, 3.163, 15.916], [-0.932, 3.114, 17.363], [-5.738, 0.52, 17.248], [-3.326, 1.789, 17.397], [-8.161, 4.492, 17.114], [-0.91, 0.523, 18.456], [-5.738, 3.098, 18.645], [-3.337, 4.409, 18.589], [-8.109, 1.842, 18.535], [-3.361, 1.826, 20.198], [-8.138, 4.431, 19.86], [-5.628, 0.333, 20.154], [-1.05, 3.266, 20.185]]}}, {"contact_face": "(110)", "contact_strains_percent": [6.0, -4.8], "area_angstrom2": 49.7, "formula": "Ga78Hf14N47", "electron_barrier_eV": 0.49, "hole_barrier_eV": 2.66, "interface_energy_J_per_m2": 0.95, "k_mesh": [6, 4, 1], "largest_force_eV_per_angstrom": 0.103, "relaxation_settled": true, "thickest_mixed_layer_angstrom": 0.8, "contact_atoms": 46, "contact_atoms_over_3.6_angstrom_from_the_semiconductors": 32, "structure_from_the_learned_potential": {"lattice_angstrom": [[0.0, 5.194, 0.0], [-9.565, 0.0, 0.0], [0.536, -0.815, 38.031]], "species": ["Ga", "Hf", "Hf", "Ga", "Ga", "Ga", "Ga", "Ga", "Ga", "Ga", "Hf", "Hf", "Ga", "Hf", "Hf", "N", "N", "Ga", "N", "Ga", "Ga", "Ga", "N", "N", "N", "N", "N", "Ga", "Ga", "Ga", "N", "N", "N", "Ga", "Ga", "Ga", "Ga", "N", "Ga", "N", "Ga", "N", "Ga", "N", "Ga", "N", "Ga", "N", "Ga", "N", "Ga", "N", "Ga", "N", "Ga", "N", "Ga", "N", "Ga", "N", "Ga", "N", "Ga", "N", "Ga", "N", "Ga", "N", "Ga", "N", "Ga", "N", "Ga", "N", "Ga", "N", "Ga", "N", "Ga", "N", "Ga", "N", "Ga", "N", "Ga", "Ga", "Ga", "N", "N", "N", "Ga", "N", "N", "Ga", "N", "Ga", "N", "Ga", "Ga", "Ga", "N", "N", "N", "Ga", "N", "N", "Ga", "Hf", "Ga", "Ga", "Hf", "Ga", "Ga", "Ga", "Ga", "Ga", "Hf", "Hf", "Ga", "Ga", "Ga", "Ga", "Ga", "Hf", "Hf", "Ga", "Ga", "Ga", "Ga", "Ga", "Ga", "Hf", "Hf", "Ga", "Ga", "Ga", "Ga", "Ga", "Ga"], "cartesian_positions_angstrom": [[-5.093, 3.724, -15.099], [-0.59, 3.635, -15.138], [-5.492, 1.125, -15.146], [-1.035, 1.043, -14.844], [-3.186, 2.311, -13.885], [-7.393, 4.713, -13.877], [-7.91, 2.148, -13.649], [-2.624, 4.803, -13.107], [-0.08, 5.005, -12.707], [-4.845, 0.821, -12.467], [-5.307, 3.413, -12.236], [-1.036, 2.458, -12.189], [-8.002, 3.26, -11.273], [-7.91, 0.66, -10.563], [-1.578, 5.144, -10.303], [-1.601, 3.067, -10.164], [-4.786, 3.289, -10.125], [-4.815, 5.241, -10.078], [-9.512, 0.579, -9.19], [-3.236, 2.586, -9.221], [-9.515, 2.594, -9.192], [-6.366, 2.666, -9.196], [-3.211, 0.636, -9.198], [-6.381, 0.684, -9.146], [-3.191, 3.221, -7.39], [-9.559, 3.217, -7.374], [-6.39, 3.255, -7.369], [-9.544, 5.17, -7.322], [-6.387, 5.205, -7.318], [-3.194, 5.175, -7.328], [-1.588, 0.623, -6.454], [-4.781, 0.638, -6.437], [-7.975, 0.64, -6.425], [-1.605, 2.579, -6.44], [-4.78, 2.593, -6.436], [-7.967, 2.589, -6.423], [-4.782, 0.001, -4.58], [-4.784, 3.239, -4.615], [-1.594, -0.002, -4.584], [-1.594, 3.234, -4.621], [-7.971, -0.001, -4.572], [-7.972, 3.239, -4.609], [-6.377, 2.599, -3.682], [-6.377, 0.642, -3.682], [-3.188, 2.599, -3.682], [-3.188, 0.642, -3.682], [0.0, 2.599, -3.682], [0.0, 0.642, -3.682], [-3.188, 0.002, -1.841], [-3.188, 3.239, -1.841], [0.0, 0.002, -1.841], [0.0, 3.239, -1.841], [-6.377, 0.002, -1.841], [-6.377, 3.239, -1.841], [-4.783, 2.599, -0.92], [-4.783, 0.642, -0.92], [-1.594, 2.599, -0.92], [-1.594, 0.642, -0.92], [-7.971, 2.599, -0.92], [-7.971, 0.642, -0.92], [-1.594, 0.002, 0.92], [-1.594, 3.239, 0.92], [-7.971, 0.002, 0.92], [-7.971, 3.239, 0.92], [-4.783, 0.002, 0.92], [-4.783, 3.239, 0.92], [-3.188, 2.599, 1.841], [-3.188, 0.642, 1.841], [0.0, 2.599, 1.841], [0.0, 0.642, 1.841], [-6.377, 2.599, 1.841], [-6.377, 0.642, 1.841], [0.0, 0.002, 3.682], [0.0, 3.239, 3.682], [-6.377, 0.002, 3.682], [-6.377, 3.239, 3.682], [-3.188, 0.002, 3.682], [-3.188, 3.239, 3.682], [-1.592, 2.6, 4.592], [-1.594, 0.642, 4.613], [-7.976, 2.597, 4.581], [-7.973, 0.644, 4.598], [-4.78, 2.598, 4.583], [-4.78, 0.642, 4.609], [-7.972, 5.192, 6.414], [-1.586, 5.194, 6.434], [-4.778, 5.194, 6.432], [-7.995, 3.24, 6.432], [-4.773, 3.238, 6.44], [-1.591, 3.238, 6.462], [-6.392, 2.596, 7.303], [-6.382, 0.647, 7.332], [-9.557, 0.641, 7.367], [-3.19, 2.594, 7.339], [-3.173, 0.639, 7.38], [0.002, 2.596, 7.367], [-6.42, 3.259, 9.117], [-6.409, 5.206, 9.145], [-9.511, 5.219, 9.184], [-3.178, 5.225, 9.203], [-3.2, 3.254, 9.236], [-0.01, 3.24, 9.269], [-4.778, 0.669, 10.04], [-4.869, 2.676, 10.106], [-7.957, 0.657, 10.144], [-1.544, 0.633, 10.163], [-7.908, 2.62, 10.23], [-1.63, 2.683, 10.432], [-8.027, 4.841, 11.937], [-1.127, 5.142, 12.065], [-5.043, 0.543, 12.076], [-6.043, 3.191, 12.299], [-3.077, 3.89, 12.978], [-2.642, 1.476, 13.464], [-7.212, 1.35, 13.673], [-9.022, 2.987, 14.606], [-0.104, 0.375, 14.712], [-4.902, 2.773, 14.868], [-4.79, 0.175, 14.805], [-2.433, 1.538, 16.061], [-7.213, 4.218, 16.08], [-2.422, 4.124, 15.95], [-7.255, 1.604, 16.266], [-4.904, 0.244, 17.515], [-0.115, 2.838, 17.465], [-0.21, 0.239, 17.479], [-4.426, 2.844, 17.54], [-2.461, 4.152, 18.9], [-7.308, 1.565, 18.868], [-2.458, 1.524, 18.868], [-7.31, 4.144, 18.752], [-4.906, 2.847, 20.216], [-0.135, 0.253, 20.304], [0.168, 2.853, 20.198], [-5.263, 0.248, 20.197], [-2.528, 1.524, 21.498], [-7.305, 4.173, 21.588], [-2.491, 4.127, 21.615], [-7.297, 1.584, 21.637]]}, "structure_relaxed_in_r2scan": {"lattice_angstrom": [[0.0, 5.194, 0.0], [-9.565, 0.0, 0.0], [0.507, -0.868, 37.999]], "species": ["Ga", "Hf", "Hf", "Ga", "Ga", "Ga", "Ga", "Ga", "Ga", "Ga", "Hf", "Hf", "Ga", "Hf", "Hf", "N", "N", "Ga", "N", "Ga", "Ga", "Ga", "N", "N", "N", "N", "N", "Ga", "Ga", "Ga", "N", "N", "N", "Ga", "Ga", "Ga", "Ga", "N", "Ga", "N", "Ga", "N", "Ga", "N", "Ga", "N", "Ga", "N", "Ga", "N", "Ga", "N", "Ga", "N", "Ga", "N", "Ga", "N", "Ga", "N", "Ga", "N", "Ga", "N", "Ga", "N", "Ga", "N", "Ga", "N", "Ga", "N", "Ga", "N", "Ga", "N", "Ga", "N", "Ga", "N", "Ga", "N", "Ga", "N", "Ga", "Ga", "Ga", "N", "N", "N", "Ga", "N", "N", "Ga", "N", "Ga", "N", "Ga", "Ga", "Ga", "N", "N", "N", "Ga", "N", "N", "Ga", "Hf", "Ga", "Ga", "Hf", "Ga", "Ga", "Ga", "Ga", "Ga", "Hf", "Hf", "Ga", "Ga", "Ga", "Ga", "Ga", "Hf", "Hf", "Ga", "Ga", "Ga", "Ga", "Ga", "Ga", "Hf", "Hf", "Ga", "Ga", "Ga", "Ga", "Ga", "Ga"], "cartesian_positions_angstrom": [[-5.403, 3.632, -15.008], [-0.554, 3.634, -15.132], [-5.364, 1.055, -15.09], [-0.959, 1.064, -14.846], [-3.184, 2.364, -13.846], [-7.331, 4.977, -13.602], [-7.857, 2.332, -13.664], [-2.707, 4.826, -13.129], [-0.132, 5.095, -12.7], [-4.894, 0.826, -12.394], [-5.278, 3.404, -12.14], [-1.011, 2.57, -12.173], [-7.958, 3.269, -11.187], [-7.918, 0.682, -10.577], [-1.593, 5.195, -10.347], [-1.618, 3.122, -10.134], [-4.742, 3.339, -10.056], [-4.818, 5.293, -10.054], [-9.532, 0.586, -9.191], [-3.212, 2.612, -9.184], [-9.541, 2.594, -9.226], [-6.357, 2.694, -9.22], [-3.206, 0.666, -9.158], [-6.385, 0.72, -9.118], [-3.185, 3.244, -7.339], [-9.557, 3.22, -7.376], [-6.389, 3.269, -7.356], [-9.549, 5.172, -7.355], [-6.392, 5.22, -7.332], [-3.192, 5.194, -7.329], [-1.582, 0.635, -6.441], [-4.785, 0.653, -6.422], [-7.984, 0.648, -6.422], [-1.591, 2.588, -6.444], [-4.788, 2.607, -6.441], [-7.97, 2.598, -6.441], [-4.783, 0.003, -4.592], [-4.785, 3.242, -4.599], [-1.592, -0.0, -4.599], [-1.591, 3.236, -4.604], [-7.973, 0.002, -4.591], [-7.973, 3.241, -4.6], [-6.377, 2.599, -3.682], [-6.377, 0.642, -3.682], [-3.188, 2.599, -3.682], [-3.188, 0.642, -3.682], [0.0, 2.599, -3.682], [0.0, 0.642, -3.682], [-3.188, 0.002, -1.841], [-3.188, 3.239, -1.841], [0.0, 0.002, -1.841], [0.0, 3.239, -1.841], [-6.377, 0.002, -1.841], [-6.377, 3.239, -1.841], [-4.783, 2.599, -0.92], [-4.783, 0.642, -0.92], [-1.594, 2.599, -0.92], [-1.594, 0.642, -0.92], [-7.971, 2.599, -0.92], [-7.971, 0.642, -0.92], [-1.594, 0.002, 0.92], [-1.594, 3.239, 0.92], [-7.971, 0.002, 0.92], [-7.971, 3.239, 0.92], [-4.783, 0.002, 0.92], [-4.783, 3.239, 0.92], [-3.188, 2.599, 1.841], [-3.188, 0.642, 1.841], [0.0, 2.599, 1.841], [0.0, 0.642, 1.841], [-6.377, 2.599, 1.841], [-6.377, 0.642, 1.841], [0.0, 0.002, 3.682], [0.0, 3.239, 3.682], [-6.377, 0.002, 3.682], [-6.377, 3.239, 3.682], [-3.188, 0.002, 3.682], [-3.188, 3.239, 3.682], [-1.593, 2.6, 4.603], [-1.594, 0.643, 4.6], [-7.976, 2.599, 4.594], [-7.972, 0.647, 4.587], [-4.781, 2.6, 4.597], [-4.78, 0.645, 4.599], [-7.968, 5.197, 6.421], [-1.587, 5.196, 6.437], [-4.78, 5.199, 6.441], [-7.992, 3.244, 6.425], [-4.776, 3.243, 6.436], [-1.594, 3.241, 6.45], [-6.393, 2.604, 7.328], [-6.382, 0.655, 7.324], [-9.558, 0.646, 7.345], [-3.191, 2.595, 7.351], [-3.173, 0.642, 7.361], [0.002, 2.601, 7.376], [-6.417, 3.274, 9.118], [-6.394, 5.219, 9.17], [-9.502, 5.219, 9.181], [-3.181, 5.219, 9.209], [-3.193, 3.244, 9.217], [-0.021, 3.242, 9.239], [-4.772, 0.677, 10.034], [-4.874, 2.678, 10.138], [-7.957, 0.672, 10.126], [-1.542, 0.634, 10.129], [-7.911, 2.648, 10.282], [-1.629, 2.673, 10.415], [-7.983, 4.867, 11.939], [-1.148, 5.087, 12.052], [-4.969, 0.615, 12.12], [-5.925, 3.262, 12.346], [-3.12, 3.778, 12.931], [-2.551, 1.38, 13.557], [-7.257, 1.45, 13.641], [-9.448, 2.895, 14.475], [-0.078, 0.298, 14.714], [-4.848, 2.61, 14.912], [-5.07, 0.02, 14.834], [-2.445, 1.441, 16.138], [-7.329, 4.026, 15.983], [-2.452, 4.01, 15.936], [-7.304, 1.436, 16.22], [-4.864, 0.146, 17.548], [-0.1, 2.72, 17.458], [-0.254, 0.125, 17.494], [-4.917, 2.745, 17.581], [-2.48, 4.051, 18.83], [-7.329, 1.46, 18.882], [-2.512, 1.45, 18.856], [-7.341, 4.043, 18.78], [-4.875, 2.751, 20.261], [-0.094, 0.183, 20.337], [-0.218, 2.778, 20.17], [-5.165, 0.152, 20.229], [-2.551, 1.426, 21.51], [-7.295, 4.067, 21.633], [-2.469, 4.015, 21.638], [-7.327, 1.497, 21.587]]}}], "notes_on_the_results": {"notes": ["in cell 1 one or more of the contact's atoms have at least four N neighbours, as in their nitride, which the mixed layer's thickness can miss; the barrier is that of this reacted interface", "in 1 of its 2 cells the two crystals have mixed, so the interface isn't abrupt: the barrier there is that of the mixed layer found, and not of the contact's own crystal and face, and the interface energy includes the heat of that reaction, as far as this thin cell and short search let it go", "the search could add or remove atoms at the chemical potentials given, as if from a reservoir, and the interface energy includes what that gained; had the two crystals been their only source, with pure elements left over, the same cells would give 1.48 J/m², or less if those elements reacted in turn"]}, "run_times": ["structure search with the learned potential PET-MAD, 2 runs (139 atoms): 731 to 894 s each on 16 vCPUs (AMD EPYC).", "r²SCAN relaxation in our DFT code, 2 runs (139 atoms): 330 to 846 s each on 16 vCPUs (AMD EPYC, Intel Xeon).", "r²SCAN single point in our DFT code (139 atoms): 600 s on 16 vCPUs (AMD EPYC).", "r²SCAN single point in our DFT code (139 atoms): 241 s on 16 vCPUs (AMD EPYC)."]}